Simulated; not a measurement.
{"conductor": "Rh (fcc)", "boundary": "Σ5 (001) twist boundary", "disorientation_deg": 36.9, "guest": "S", "series": ["The resistance that guests add to the Σ5 (001) twist boundary of Rh (fcc)", "The resistance that S adds to conductors' grain boundaries"], "method": "Landauer transmission at zero bias between two semi-infinite perfect crystals, from plane-wave PAW DFT in our DFT code, in r²SCAN, PBEsol and LAK (the meta-GGA of Lebeda, Aschebrock and Kümmel), all on one structure. The junction's potential comes from a slab of 140 atoms, with about 15 Å or more of each crystal, k-points that span 38 Å or more, a Gaussian smearing of 0.1 eV and no search for lower electronic states. Each crystal's potential comes from a bulk run of its own. The plane waves fade out smoothly around 450 eV in r²SCAN, 360 eV in PBEsol and 570 eV in LAK. The conductance per area, G, is averaged over the electrons' energies at 300 K, with the atoms at rest, and is summed over 384 inequivalent k-points in r²SCAN, which the program refined. With G₁ and G₂ the perfect crystals' ballistic conductances, the specific resistance is 1/G − (1/G₁ + 1/G₂)/2, a formula that takes the arriving electrons' directions to be randomised. 1 fΩ m² is 10⁻¹⁵ Ω m². Those sizes and methods are of the cell with 2.77 guests per nm². The clean boundary has the same cutoffs, in its own repeat.", "structure_found_by": "The clean boundary is flat, ordered and at 0 K. 1,241 trials on interatomic potentials, ranked by the learned potential PET-MAD, proposed its forms. r²SCAN relaxed the best in a periodic bicrystal, whose boundaries are about 15 Å apart, and this is the lowest that ended soundly, or the simplest that ties with it. It was then set between two perfect crystals at r²SCAN's lattice, which were held at the offset of that bicrystal's grains, and r²SCAN relaxed the 23 Å between them again, in a slab with about 7 Å or more of each. At 1.38 guests per nm², a learned potential proposed the guest's sites, r²SCAN relaxed 16 of them, and the lowest sound one was taken. Each denser cell starts from that site in a smaller repeat, with no new search, so it needn't be the lowest form at its coverage, and whether it would form wasn't calculated. Every cell was relaxed as a bicrystal with guests at one of its two boundaries, whose grains could part and slide, and then between perfect crystals as the clean one was. The guests are an ordered array, and not a random one. The dilute guest had no moment over 0.1 μB, so no cell has spin.", "tests": "On 15 ordered grain boundaries in 11 conductors, 25 Å of each crystal in the slab changed the resistance by at most 0.5%. Relaxing a region about 10 Å thicker around each of those boundaries changed its resistance by at most 2%. As a second code, SIESTA with TBtrans repeated 200 of our smaller ordered boundaries in PBEsol, on the same structures and by the same formula. Of those, 95 had a guest, and 183 were drawn at random. It gave no result on 2 more. Our DFT code's whole resistance differed from SIESTA's by a median 1.3%, and by at most 20%. In seven null tests, in which the guest was the host's own atom in a shaken supercell, the resistance came within 1.5% of the clean boundary's, and our margin for a real change is twice that. Without the refined run, what the guests add in the main method moved by a median 0.2% of the clean boundary's resistance, and by at most 3%, in 51 cells of 19 cases. A null test at copper's coherent twin was then 3.6% off, so without that run the margin is 7% at a boundary that reflects under a tenth.", "lab_check": "We found no usable measurement of what a known amount of an impurity adds to a boundary's resistance. On elemental metals' clean boundaries this method missed its lab check, as in earlier studies, since real polycrystals resisted up to several times as much.", "the_dilute_site": {"about": "In r²SCAN, PBEsol and RPBE, on r²SCAN's structures, scaled to each method's lattice, at a fixed length and at 0 K. A negative energy favours the boundary over the guest's lowest site in the bulk. In 20 tests, twice the area moved such an energy by about 0.04 eV on average (3 to 6% of the mean size), and by 0.2 eV at most. The lab check above isn't of these energies.", "sort": "in place of Rh", "distance_from_the_boundary's_plane_A": 0.8, "segregation_energy_eV": {"r²SCAN": -1.37, "PBEsol": -1.34, "RPBE": -1.22}}, "by_coverage": [{"guests_per_nm2": 1.38, "guests'_spacing_along_their_rows_and_between_those_A": [8.5, 8.5], "doubts": ["Some of these results are doubtful; see the notes after them."], "results": {"r²SCAN": {"specific_resistance_fOhm_m2": 0.463, "conductance_per_fOhm_m2": 1.133, "perfect_crystal's_ballistic_conductance_per_fOhm_m2": 2.38, "percent_of_channels_reflected": 52.4, "percent_that_must_reflect_for_want_of_a_channel_at_the_same_wavevector_of_this_cell": 3.0, "program's_estimate_of_the_k_sum's_error_in_the_conductance_percent": 0.9}, "PBEsol": {"specific_resistance_fOhm_m2": 0.48, "conductance_per_fOhm_m2": 1.108, "perfect_crystal's_ballistic_conductance_per_fOhm_m2": 2.37, "percent_of_channels_reflected": 53.2, "percent_that_must_reflect_for_want_of_a_channel_at_the_same_wavevector_of_this_cell": 3.0, "program's_estimate_of_the_k_sum's_error_in_the_conductance_percent": 1.0}, "LAK": {"specific_resistance_fOhm_m2": 0.444, "conductance_per_fOhm_m2": 1.162, "perfect_crystal's_ballistic_conductance_per_fOhm_m2": 2.4, "percent_of_channels_reflected": 51.6, "percent_that_must_reflect_for_want_of_a_channel_at_the_same_wavevector_of_this_cell": 2.0, "program's_estimate_of_the_k_sum's_error_in_the_conductance_percent": 0.9}}, "clean_boundary's_specific_resistance_fOhm_m2": {"r²SCAN": 0.398, "PBEsol": 0.421, "LAK": 0.375}, "added_resistance_fOhm_m2": {"r²SCAN": 0.065, "PBEsol": 0.059, "LAK": 0.069}, "added_as_percent_of_the_clean": {"r²SCAN": 16, "PBEsol": 14, "LAK": 18}, "agreement": "All 3 methods with a value have it raise the resistance, by 14% to 18%.", "in_r²SCAN": {"guest's_neighbours_within_1.25_times_its_shortest_bonds_A": {"Rh": [2.21, 2.26, 2.26, 2.27, 2.52]}, "widening_over_the_clean_boundary_A": 0.0, "grains'_slide_from_the_start_A": 0.27, "largest_change_in_a_distance_under_3.5_A_from_the_start_A": 0.19, "guest's_Bader_charge_e": -0.3}, "notes_on_the_results": {"doubts": ["In r²SCAN and PBEsol and LAK this cell or the clean one lacks the second, refined self-consistent run, so their difference is less sure."]}}, {"guests_per_nm2": 2.77, "guests'_spacing_along_their_rows_and_between_those_A": [6.0, 6.0], "doubts": ["Some of these results are doubtful; see the notes after them."], "results": {"r²SCAN": {"specific_resistance_fOhm_m2": 0.557, "conductance_per_fOhm_m2": 1.023, "perfect_crystal's_ballistic_conductance_per_fOhm_m2": 2.38, "percent_of_channels_reflected": 57.0, "percent_that_must_reflect_for_want_of_a_channel_at_the_same_wavevector_of_this_cell": 5.0, "program's_estimate_of_the_k_sum's_error_in_the_conductance_percent": 0.9}, "PBEsol": {"specific_resistance_fOhm_m2": 0.567, "conductance_per_fOhm_m2": 1.009, "perfect_crystal's_ballistic_conductance_per_fOhm_m2": 2.36, "percent_of_channels_reflected": 57.2, "percent_that_must_reflect_for_want_of_a_channel_at_the_same_wavevector_of_this_cell": 5.0, "program's_estimate_of_the_k_sum's_error_in_the_conductance_percent": 0.8}, "LAK": {"specific_resistance_fOhm_m2": 0.544, "conductance_per_fOhm_m2": 1.041, "perfect_crystal's_ballistic_conductance_per_fOhm_m2": 2.4, "percent_of_channels_reflected": 56.6, "percent_that_must_reflect_for_want_of_a_channel_at_the_same_wavevector_of_this_cell": 4.0, "program's_estimate_of_the_k_sum's_error_in_the_conductance_percent": 0.9}}, "clean_boundary's_specific_resistance_fOhm_m2": {"r²SCAN": 0.398, "PBEsol": 0.421, "LAK": 0.375}, "added_resistance_fOhm_m2": {"r²SCAN": 0.159, "PBEsol": 0.146, "LAK": 0.169}, "added_as_percent_of_the_clean": {"r²SCAN": 40, "PBEsol": 35, "LAK": 45}, "agreement": "All 3 methods with a value have it raise the resistance, by 35% to 45%.", "in_r²SCAN": {"guest's_neighbours_within_1.25_times_its_shortest_bonds_A": {"Rh": [2.2, 2.25, 2.25, 2.26, 2.54]}, "widening_over_the_clean_boundary_A": 0.0, "grains'_slide_from_the_start_A": 0.41, "largest_change_in_a_distance_under_3.5_A_from_the_start_A": 0.31, "guest's_Bader_charge_e": -0.29}, "notes_on_the_results": {"doubts": ["From its start at the searched site the grains slid by 0.4 Å, and neighbours' distances changed by up to 0.3 Å. So the boundary has changed its form, and the added resistance includes that.", "In r²SCAN and PBEsol and LAK this cell or the clean one lacks the second, refined self-consistent run, so their difference is less sure."]}}], "the_boundary": {"about": "In r²SCAN, for the clean boundary in the periodic bicrystal. A bond joins atoms within 3.24 Å. An atom is disturbed if its neighbours lie, as a root mean square, over a tenth of the shortest bond from their places in either grain.", "lattice_constants_A": [3.801, 3.801, 3.801], "energy_J_m2": 1.203, "excess_volume_A3_per_A2": 0.25, "repeat's_area_A2": 36.1, "the_boundary's_plane_is": "no mirror or glide plane", "disturbed_atoms_per_nm2": 27.7, "net_bonds_missing_per_nm2": 22.2, "shortest_distances_A": {"bicrystal": {"Rh–Rh": 2.46}, "bulk": {"Rh–Rh": 2.69}}}, "structure_at_2.77_guests_per_nm2": {"guest's_place_among_the_atoms_between_counted_from_0": 30, "repeat_in_the_plane_A": [[6.0093, 0.0, 0.0], [0.0, 6.0093, 0.0]], "lower_crystal": {"fills_the_heights_below_A": 2.98, "vectors_A": [[-1.2019, 2.4037, 0.0], [-2.4037, -1.2019, 0.0], [1.8028, -0.6009, 1.9003]], "atoms_A": [["Rh", 4.81, 2.415, 7.731]]}, "atoms_between_A": [["Rh", 1.205, 3.617, 3.93], ["Rh", 4.811, 2.415, 3.927], ["Rh", 2.406, 1.212, 3.925], ["Rh", 0.003, 0.01, 3.931], ["Rh", 3.608, 4.819, 3.93], ["Rh", 3.005, 3.015, 5.824], ["Rh", 0.602, 1.811, 5.823], ["Rh", 4.21, 0.611, 5.823], ["Rh", 1.807, 5.418, 5.825], ["Rh", 5.412, 4.217, 5.824], ["Rh", 2.412, 1.213, 7.724], ["Rh", 3.608, 4.82, 7.726], ["Rh", 0.008, 0.014, 7.729], ["Rh", 4.804, 2.416, 7.73], ["Rh", 1.201, 3.608, 7.727], ["Rh", 3.007, 3.022, 9.623], ["Rh", 5.425, 4.226, 9.624], ["Rh", 4.208, 0.603, 9.633], ["Rh", 1.798, 5.423, 9.632], ["Rh", 0.606, 1.812, 9.635], ["Rh", 2.401, 1.203, 11.517], ["Rh", 3.621, 4.807, 11.517], ["Rh", 4.822, 2.44, 11.525], ["Rh", -0.003, 0.004, 11.543], ["Rh", 1.195, 3.614, 11.545], ["Rh", 3.006, 2.964, 13.308], ["Rh", 4.216, 0.63, 13.343], ["Rh", 0.579, 1.84, 13.401], ["Rh", 1.868, 5.417, 13.447], ["Rh", 5.259, 4.189, 13.66], ["S", 0.706, 4.666, 15.236], ["Rh", 4.764, 2.044, 15.498], ["Rh", 3.63, 5.583, 15.585], ["Rh", 1.147, 0.824, 15.668], ["Rh", 2.349, 3.196, 15.69], ["Rh", 4.174, 3.797, 17.484], ["Rh", 2.979, 1.404, 17.493], ["Rh", 5.319, 0.204, 17.501], ["Rh", 0.516, 2.585, 17.504], ["Rh", 1.739, 5.005, 17.53], ["Rh", 3.557, 5.607, 19.386], ["Rh", 2.338, 3.196, 19.391], ["Rh", 1.151, 0.79, 19.392], ["Rh", 5.936, 4.405, 19.392], ["Rh", 4.745, 2.003, 19.399], ["Rh", 4.147, 3.791, 21.288], ["Rh", 0.552, 2.607, 21.288], ["Rh", 1.742, 5.012, 21.289], ["Rh", 5.345, 0.196, 21.294], ["Rh", 2.943, 1.394, 21.305], ["Rh", 4.75, 1.996, 23.195], ["Rh", 3.546, 5.602, 23.2], ["Rh", 2.348, 3.202, 23.198], ["Rh", 1.142, 0.799, 23.199], ["Rh", 5.949, 4.403, 23.198], ["Rh", 0.541, 2.599, 25.092], ["Rh", 5.351, 0.196, 25.091], ["Rh", 4.149, 3.803, 25.092], ["Rh", 2.946, 1.398, 25.101], ["Rh", 1.745, 5.001, 25.092]], "upper_crystal": {"fills_the_heights_above_A": 26.041, "vectors_A": [[-2.4037, 1.2019, 0.0], [-1.2019, -2.4037, 0.0], [1.8028, 0.6009, 1.9003]], "atoms_A": [["Rh", 2.946, 7.407, 21.291]]}}, "run_times": ["r²SCAN relaxation between two leads, in our DFT code (100 atoms): 15 s on one H200.", "r²SCAN relaxation of a bicrystal and its third vector, in our DFT code (150 atoms): 26 s on one H100.", "r²SCAN relaxation of a bicrystal and its third vector, in our DFT code (150 atoms): 110 s on 32 vCPUs (Intel Xeon).", "r²SCAN relaxation between two leads, in our DFT code, 2 runs (100 to 200 atoms): 308 to 716 s each on 32 vCPUs (Intel Xeon).", "r²SCAN transmission in our DFT code (280 atoms): 332 s on one H100.", "PBEsol transmission in our DFT code, 2 runs (140 to 280 atoms): 2,206 to 3,015 s each on 32 vCPUs (AMD EPYC, AMD EPYC 9755).", "LAK transmission in our DFT code (280 atoms): 335 s on one H100.", "r²SCAN transmission in our DFT code, 2 runs (140 atoms): 1,360 to 1,880 s each on 32 vCPUs (AMD EPYC, Intel Xeon).", "PBEsol transmission in our DFT code (140 atoms): 151 s on one H100.", "LAK transmission in our DFT code, 2 runs (140 atoms): 3,160 to 3,527 s each on 32 vCPUs (Intel Xeon).", "r²SCAN relaxation of a bicrystal and its third vector, in our DFT code, 2 runs (75 atoms): 55 to 158 s each on 16 vCPUs (AMD EPYC)."]}